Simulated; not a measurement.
{"formula": "ScTi3Sn2C2", "space_group": "P3m1", "property": "optical response and colour of a metal", "method": {"name": "r²SCAN", "program": "dft", "known_error": "In our tests on 21 metals, its reflectance near 633 nm missed the measured one by 4 percentage points in the median, but by 19 to 28 in copper, TiN and AuAl₂, and in an earlier test by 38 in VN."}, "notes": ["The spectrum is that of independent particles, without local fields or spin–orbit coupling. The free electrons' damping isn't calculated, but taken as 0.1 eV. The transitions between bands are smeared by 0.1 eV, and their lifetimes, which would smooth peaks and dips, are left out.", "A reflectance is a flat surface's at normal incidence, and the colour is that of its mirror reflection in daylight. They and ε are means over polarisations. The film is free-standing and has that mean ε, and the sunlight is AM1.5G. The sphere is far smaller than the wavelength, and a value for a range is a mean over photon energy.", "The lowest plasmon is taken as the first energy at which ε₁ rises through zero with an ε₂ under 2, or under 5 if that zero is sharp. The strongest peak of energy loss can lie far higher. Over 8 eV ε₁ often grazes zero, so the plasmon can be many eV wide, and another zero could have counted. Its energy hasn't been tested against measurement."], "values": {"unscreened_plasma_energy_of_free_electrons_eV": 3.94, "least_unscreened_plasma_energy_over_polarisations_eV": 2.42, "polarisation_of_plasmon_and_onset": "across c", "lowest_plasmon_eV": 15.6, "interband_onset_eV": null, "reflectance_percent": {"450 nm": 46, "550 nm": 51, "633 nm": 51, "650 nm": 51}, "permittivity_at_633_nm": {"ε1": 3.9, "ε2": 20}, "interband_ε2": {"0.5 eV": 51, "0.75 eV": 39, "1 eV": 28, "1.25 eV": 19, "1.5 eV": 19, "2 eV": 19, "3 eV": 14, "5 eV": 12}, "colour_CIELAB": {"L*": 76, "a*": 1, "b*": 4, "C*": 4}, "sunlight_absorbed_by_an_opaque_piece_percent": 47, "daylight_through_a_10_nm_film_percent": 26, "width_of_hyperbolic_range_eV": 0.0, "absorption_of_a_small_sphere_in_water_um2_per_um3": {"400 to 700 nm": 13, "700 to 1350 nm": 5.8}, "mean_interband_ε2_from_800_to_2500_nm": 29}, "structure": {"cell": {"a": 3.207, "c": 14.017}, "sites": [["Sc", "1a", 0, 0, 0], ["Ti", "1a", 0, 0, 0.3449], ["Ti", "1b", "1/3", "2/3", 0.5013], ["Ti", "1b", "1/3", "2/3", 0.8323], ["Sn", "1a", 0, 0, 0.667], ["Sn", "1b", "1/3", "2/3", 0.179], ["C", "1c", "2/3", "1/3", 0.4228], ["C", "1c", "2/3", "1/3", 0.9082]], "relaxed_in": "r²SCAN", "starting_structure": "a calculated one from the Open Quantum Materials Database"}, "ground_state": {"method": "r²SCAN", "program": "dft", "energy_above_hull_meV_per_atom": 52, "magnetic_order": "none"}, "notes_on_the_results": {"notes": ["The free electrons' plasma energy is 3.94 eV (4.5 across c and 2.4 along c). The plasmon is given for light polarised across c, where the crystal conducts best. That polarisation's ε₁ first rises through zero at 1.36 eV, but with an ε₂ of 23 that is too damped to count as a plasmon. The lowest zero that is sharp, or has little loss, is the plasmon at 15.60 eV.", "For light polarised across c, the ε₂ of the transitions between bands is already over 1 at 0.3 eV, the lowest energy that is looked at, so no onset is given. A clear window, in which it stays under 1 just above the plasmon, is looked for only where the plasmon lies under 5 eV.", "At 633 nm, by axis, ε is 0.51 + 23i across c and 11 + 13i along c. Depending on the polarisation, it reflects 55% across c and 41% along c, a contrast of 14 points.", "The absorption of a small sphere of it in water has no strong, clear peak between 0.5 and 5 eV, but rises to 49 μm² per μm³ by 5 eV. The sphere's plasmon needs ε₁ near −3.5 and a small ε₂.", "From 3.58 eV to 4.86 eV, ε₁ is negative for one polarisation and positive for another, and that is the widest of several such stretches. But to count as hyperbolic it has to be larger in size than ε₂ in both, and no such range is 0.05 eV wide. Within that stretch it comes nearest at 4.24 eV, where ε is −4.0 + 12i across c and 8.0 + 14i along c."]}, "run_times": {"this_property": ["r²SCAN single point with independent-particle optics (8 atoms, 576 k-points, 102 bands, k·p interpolation between the k-points): 2.7 min on 4 vCPUs (Intel Xeon)."]}}